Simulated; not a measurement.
{"formula": "KHfS2F", "space_group": "P2_1/m", "property": "electric field gradients and quadrupole couplings", "method": {"name": "r²SCAN", "program": "dft", "known_error": "In our tests on 74 crystals, 83 quadrupole couplings of various elements lay typically 10% from the measured ones, and within 25% four times in five, though small ones can be far off."}, "notes": ["The gradients are for atoms at rest. Vzz is the tensor's principal value of largest size. A coupling is the size of eQVzz/h, for the isotope's tabulated quadrupole moment Q (Stone, IAEA, INDC(NDS)-0833, 2021). A site's number counts its element's sites in the structure's order.", "Spin–orbit coupling is left out, which can move the gradients at and beside Hf. In our tests it moved some heavy elements' by next to nothing, and Bi's in Bi₂Se₃ by over half.", "The remaining notes are on the crystal's structure and ground state.", "The gap in r²SCAN is typically 20 to 30% too narrow, by our tests."], "caution": "Some of these results are doubtful; see the notes after them.", "values": {"sites": {"K": {"Vzz_1e21_V_per_m2": -0.91, "asymmetry": 0.42, "Vzz_axis": "at 45° to its shortest bond (to F)", "isotope": "39K", "quadrupole_coupling_size_MHz": 1.33, "highest_NQR_line_MHz": 0.683}, "Hf": {"Vzz_1e21_V_per_m2": -10.8, "asymmetry": 0.25, "isotope": "177Hf", "quadrupole_coupling_size_MHz": 883, "highest_NQR_line_MHz": 188}, "S1": {"Vzz_1e21_V_per_m2": -1.77, "asymmetry": 0.48, "isotope": "33S", "quadrupole_coupling_size_MHz": 2.96, "highest_NQR_line_MHz": 1.54}, "S2": {"Vzz_1e21_V_per_m2": -1.31, "asymmetry": 0.88, "isotope": "33S", "quadrupole_coupling_size_MHz": 2.2, "highest_NQR_line_MHz": 1.23}, "F": {"Vzz_1e21_V_per_m2": 3.88, "asymmetry": 0.16}}}, "structure": {"cell": {"a": 7.565, "b": 3.702, "c": 8.61, "beta": 107.87}, "sites": [["K", "2e", 0.203, 0.25, 0.3039], ["Hf", "2e", 0.3259, 0.25, 0.8231], ["S", "2e", 0.657, 0.25, 0.3662], ["S", "2e", 0.6822, 0.25, 0.9657], ["F", "2e", 0.0506, 0.25, 0.7591]], "relaxed_in": "r²SCAN", "starting_structure": "a guess, made by putting other elements into another crystal's structure, and relaxing or resizing it with learned potentials"}, "ground_state": {"method": "r²SCAN", "program": "dft", "energy_above_hull_meV_per_atom": 0, "magnetic_order": "none"}, "notes_on_the_results": {"notes": ["Where the asymmetry is near 1, Vzz's sign and axis say little."]}, "run_times": {"this_property": ["r²SCAN single point with electric field gradients (10 atoms, 168 k-points): 26 s on 4 vCPUs (Intel Xeon)."]}}